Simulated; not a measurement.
{"formula": "Gd(SO4)F", "space_group": "Pnma", "property": "phonon spectrum", "method": {"name": "harmonic phonons by finite displacements in r²SCAN", "program": "The DFT code for the forces and phonopy 4.13 for the interpolation, with our own scripts for the force constants and sums", "known_error": "In our tests of r²SCAN on magnetic insulators, mostly with a U, the highest optical frequency at Γ, without any longitudinal shift, was typically 1% from the measured one and at worst 35% (17 crystals), and the entropy, which lacks the spins' part, up to 22% too low (4)."}, "notes": ["The force constants are from frozen waves at 8 distinct wavevectors, on a superlattice that is at least 12 Å across.", "The LO–TO splitting is from Born charges and ε∞ found by perturbation theory with PBEsol, on the crystal as relaxed in PBEsol, so the longitudinal modes and the highest frequency are less sure than the rest.", "The optical frequencies at Γ are without the shift of the longitudinal modes.", "The sums over the modes are given whether or not the crystal survives to each temperature, and leave out anharmonicity, thermal expansion and the spins' part.", "An instability between the calculated wavevectors could be missed, as could a weak one to a uniform strain.", "The Debye temperature is that of a Debye spectrum with the same mean frequency, and can lie far from the usual one, which rests on the sound waves.", "The dispersion's lines are in the reciprocal axes of the conventional cell, and run from Γ up to the wave that doubles the primitive cell. A point with * is interpolated, which is least sure for the lowest branches, and can make a real mode imaginary. At ζ = 0 the longitudinal modes have their shift for that direction.", "Wavevectors q are in the reciprocal axes of the conventional cell.", "The remaining notes are on the crystal's structure and ground state.", "The gap in r²SCAN is typically 20 to 30% too narrow, by our tests.", "r²SCAN can choose the wrong magnetic order, or give one to a crystal that really has none."], "caution": "The crystal's structure or ground state is in some doubt; see the notes after the results.", "structure": {"cell": {"a": 8.449, "b": 7.039, "c": 6.443}, "sites": [["Gd", "4c", 0.0532, 0.25, 0.1496], ["S", "4c", 0.4076, 0.25, 0.8127], ["O", "4c", 0.0177, 0.25, 0.5133], ["O", "4c", 0.243, 0.25, 0.8786], ["O", "8d", 0.0606, 0.5835, 0.1739], ["F", "4c", 0.2927, 0.25, 0.2986]], "relaxed_in": "r²SCAN", "starting_structure": "a calculated one from the Materials Project"}, "values": {"has_imaginary_modes": false, "highest_frequency_cm-1": 1275, "optical_frequencies_at_gamma_cm-1": [41, 50, 62, 64, 75, 76, 83, 100, 102, 103, 113, 116, 118, 139, 144, 149, 151, 152, 154, 159, 161, 166, 169, 172, 186, 187, 189, 209, 210, 215, 217, 222, 222, 249, 250, 251, 251, 252, 253, 256, 261, 374, 374, 401, 408, 421, 421, 441, 462, 479, 486, 490, 501, 588, 588, 601, 606, 607, 609, 621, 623, 645, 648, 650, 651, 1000, 1001, 1014, 1019, 1027, 1029, 1037, 1045, 1142, 1151, 1163, 1168, 1193, 1196, 1238, 1265], "highest_longitudinal_frequency_at_gamma_cm-1": 1275, "frequencies_at_zone_boundary_cm-1": {"q = (1/2, 0, 0)": [26, 26, 64, 64, 79, 79, 86, 86, 96, 96, 107, 107, 118, 118, 122, 122, 133, 133, 140, 140, 146, 146, 152, 152, 158, 158, 165, 165, 198, 198, 204, 204, 220, 220, 229, 229, 249, 249, 252, 252, 254, 254, 261, 261, 411, 411, 412, 412, 416, 416, 459, 459, 482, 482, 496, 496, 588, 588, 604, 604, 616, 616, 619, 619, 647, 647, 651, 651, 1001, 1001, 1016, 1016, 1028, 1028, 1041, 1041, 1147, 1147, 1163, 1163, 1218, 1218, 1274, 1274], "q = (0, 0, 1/2)": [29, 29, 74, 74, 78, 78, 87, 87, 104, 104, 112, 112, 114, 114, 123, 123, 125, 125, 134, 134, 159, 159, 167, 167, 169, 169, 176, 176, 200, 200, 205, 205, 214, 214, 230, 230, 249, 249, 251, 251, 252, 252, 272, 272, 375, 375, 404, 404, 421, 421, 451, 451, 484, 484, 495, 495, 595, 595, 597, 597, 608, 608, 622, 622, 647, 647, 657, 657, 1004, 1004, 1019, 1019, 1028, 1028, 1038, 1038, 1141, 1141, 1200, 1200, 1220, 1220, 1253, 1253], "q = (0, 1/2, 0)": [35, 35, 49, 49, 76, 76, 86, 86, 101, 101, 102, 102, 120, 120, 132, 132, 139, 139, 141, 141, 155, 155, 170, 170, 182, 182, 191, 191, 192, 192, 213, 213, 214, 214, 222, 222, 252, 252, 252, 252, 258, 258, 268, 268, 373, 373, 405, 405, 422, 422, 450, 450, 483, 483, 492, 492, 595, 595, 601, 601, 608, 608, 622, 622, 647, 647, 650, 650, 1013, 1013, 1017, 1017, 1044, 1044, 1089, 1089, 1154, 1154, 1154, 1154, 1194, 1194, 1248, 1248], "q = (1/2, 0, 1/2)": [40, 40, 86, 86, 86, 86, 92, 92, 97, 97, 114, 114, 115, 115, 125, 125, 131, 131, 144, 144, 150, 150, 158, 158, 166, 166, 166, 166, 198, 198, 199, 199, 219, 219, 235, 235, 249, 249, 249, 249, 252, 252, 259, 259, 410, 410, 416, 416, 420, 420, 426, 426, 486, 486, 490, 490, 595, 595, 597, 597, 615, 615, 618, 618, 648, 648, 657, 657, 1004, 1004, 1018, 1018, 1028, 1028, 1037, 1037, 1150, 1150, 1180, 1180, 1219, 1219, 1262, 1262], "q = (0, 1/2, 1/2)": [72, 72, 75, 75, 98, 98, 101, 101, 105, 105, 111, 111, 116, 116, 124, 124, 130, 130, 143, 143, 162, 162, 169, 169, 174, 174, 176, 176, 207, 207, 209, 209, 217, 217, 218, 218, 248, 248, 252, 252, 264, 264, 271, 271, 374, 374, 405, 405, 421, 421, 452, 452, 481, 481, 492, 492, 595, 595, 596, 596, 608, 608, 623, 623, 648, 648, 652, 652, 1008, 1008, 1015, 1015, 1043, 1043, 1051, 1051, 1144, 1144, 1210, 1210, 1218, 1218, 1224, 1224], "q = (1/2, 1/2, 0)": [73, 73, 73, 73, 90, 90, 90, 90, 109, 109, 109, 109, 129, 129, 129, 129, 135, 135, 135, 135, 147, 147, 147, 147, 176, 176, 176, 176, 200, 200, 200, 200, 222, 222, 222, 222, 256, 256, 256, 256, 258, 258, 258, 258, 414, 414, 414, 414, 425, 425, 425, 425, 488, 488, 488, 488, 597, 597, 597, 597, 617, 617, 617, 617, 649, 649, 649, 649, 1015, 1015, 1015, 1015, 1057, 1057, 1057, 1057, 1150, 1150, 1150, 1150, 1235, 1235, 1235, 1235], "q = (1/2, 1/2, 1/2)": [82, 82, 82, 82, 99, 99, 99, 99, 114, 114, 114, 114, 128, 128, 128, 128, 135, 135, 135, 135, 155, 155, 155, 155, 173, 173, 173, 173, 201, 201, 201, 201, 224, 224, 224, 224, 253, 253, 253, 253, 258, 258, 258, 258, 413, 413, 413, 413, 424, 424, 424, 424, 485, 485, 485, 485, 596, 596, 596, 596, 618, 618, 618, 618, 651, 651, 651, 651, 1010, 1010, 1010, 1010, 1048, 1048, 1048, 1048, 1169, 1169, 1169, 1169, 1230, 1230, 1230, 1230]}, "dispersion_cm-1": {"(ζ, 0, 0)": {"ζ = 0": [0, 0, 0, 41, 50, 62, 63, 75, 76, 83, 101, 102, 103, 113, 116, 118, 139, 149, 151, 152, 154, 159, 161, 166, 168, 169, 179, 186, 187, 189, 209, 215, 217, 219, 222, 222, 249, 250, 251, 251, 252, 253, 256, 261, 374, 401, 408, 421, 421, 441, 455, 462, 479, 486, 490, 501, 588, 588, 601, 606, 609, 614, 621, 623, 645, 650, 651, 652, 1000, 1001, 1014, 1020, 1027, 1029, 1037, 1045, 1142, 1151, 1165, 1168, 1196, 1238, 1265, 1275], "ζ = 1/4*": [15, 34, 36, 65, 67, 77, 80, 80, 84, 87, 89, 100, 103, 108, 114, 129, 140, 144, 147, 150, 153, 154, 155, 160, 164, 166, 172, 176, 186, 193, 204, 213, 215, 222, 224, 227, 249, 250, 252, 252, 252, 255, 258, 261, 387, 404, 410, 417, 420, 433, 456, 461, 480, 485, 492, 499, 588, 588, 602, 606, 612, 616, 620, 622, 646, 649, 651, 652, 1000, 1001, 1015, 1019, 1027, 1028, 1038, 1044, 1144, 1150, 1164, 1166, 1203, 1232, 1269, 1275], "ζ = 1/2": [26, 26, 64, 64, 79, 79, 86, 86, 96, 96, 107, 107, 118, 118, 122, 122, 133, 133, 140, 140, 146, 146, 152, 152, 158, 158, 165, 165, 198, 198, 204, 204, 220, 220, 229, 229, 249, 249, 252, 252, 254, 254, 261, 261, 411, 411, 412, 412, 416, 416, 459, 459, 482, 482, 496, 496, 588, 588, 604, 604, 616, 616, 619, 619, 647, 647, 651, 651, 1001, 1001, 1016, 1016, 1028, 1028, 1041, 1041, 1147, 1147, 1163, 1163, 1218, 1218, 1274, 1274]}, "(0, ζ, 0)": {"ζ = 0": [0, 0, 0, 41, 50, 62, 63, 75, 77, 83, 100, 102, 103, 113, 116, 118, 139, 144, 149, 151, 152, 159, 161, 164, 169, 172, 186, 187, 189, 189, 209, 210, 215, 217, 222, 222, 249, 250, 251, 251, 253, 256, 261, 306, 374, 374, 401, 408, 421, 421, 441, 462, 479, 486, 490, 501, 588, 592, 601, 606, 607, 609, 621, 623, 645, 648, 650, 651, 1001, 1014, 1019, 1027, 1029, 1037, 1045, 1115, 1142, 1151, 1163, 1168, 1193, 1196, 1238, 1265], "ζ = 1/4*": [19, 26, 46, 60, 71, 73, 78, 80, 83, 88, 100, 102, 103, 118, 124, 125, 139, 143, 145, 147, 154, 161, 164, 166, 170, 178, 187, 188, 189, 192, 211, 211, 214, 217, 221, 222, 249, 250, 253, 255, 255, 255, 259, 293, 373, 373, 402, 407, 421, 421, 443, 459, 480, 487, 488, 498, 590, 595, 599, 605, 608, 609, 621, 623, 646, 648, 650, 650, 1007, 1013, 1016, 1023, 1034, 1043, 1062, 1108, 1146, 1150, 1160, 1163, 1193, 1195, 1240, 1259], "ζ = 1/2": [35, 35, 49, 49, 76, 76, 86, 86, 101, 101, 102, 102, 120, 120, 132, 132, 139, 139, 141, 141, 155, 155, 170, 170, 182, 182, 191, 191, 192, 192, 213, 213, 214, 214, 222, 222, 252, 252, 252, 252, 258, 258, 268, 268, 373, 373, 405, 405, 422, 422, 450, 450, 483, 483, 492, 492, 595, 595, 601, 601, 608, 608, 622, 622, 647, 647, 650, 650, 1013, 1013, 1017, 1017, 1044, 1044, 1089, 1089, 1154, 1154, 1154, 1154, 1194, 1194, 1248, 1248]}, "(0, 0, ζ)": {"ζ = 0": [0, 0, 0, 41, 50, 62, 63, 75, 76, 83, 100, 102, 103, 113, 116, 118, 139, 144, 149, 151, 152, 154, 159, 161, 166, 172, 178, 186, 189, 190, 210, 215, 217, 221, 222, 249, 250, 251, 251, 252, 253, 256, 261, 297, 374, 374, 401, 408, 421, 421, 445, 462, 479, 486, 492, 501, 588, 588, 601, 606, 607, 609, 621, 624, 645, 648, 650, 662, 1000, 1001, 1019, 1020, 1027, 1029, 1037, 1045, 1142, 1163, 1168, 1193, 1196, 1229, 1260, 1265], "ζ = 1/4*": [25, 32, 41, 61, 68, 68, 75, 82, 89, 94, 100, 106, 106, 109, 116, 133, 135, 136, 137, 140, 144, 161, 166, 166, 167, 176, 180, 182, 187, 193, 206, 209, 216, 223, 224, 247, 249, 250, 251, 251, 252, 252, 262, 288, 374, 374, 402, 407, 421, 421, 448, 456, 480, 485, 492, 500, 590, 591, 599, 604, 607, 608, 622, 623, 647, 647, 652, 660, 1002, 1002, 1018, 1020, 1028, 1029, 1036, 1043, 1141, 1146, 1190, 1199, 1203, 1227, 1257, 1259], "ζ = 1/2": [29, 29, 74, 74, 78, 78, 87, 87, 104, 104, 112, 112, 114, 114, 123, 123, 125, 125, 134, 134, 159, 159, 167, 167, 169, 169, 176, 176, 200, 200, 205, 205, 214, 214, 230, 230, 249, 249, 251, 251, 252, 252, 272, 272, 375, 375, 404, 404, 421, 421, 451, 451, 484, 484, 495, 495, 595, 595, 597, 597, 608, 608, 622, 622, 647, 647, 657, 657, 1004, 1004, 1019, 1019, 1028, 1028, 1038, 1038, 1141, 1141, 1200, 1200, 1220, 1220, 1253, 1253]}}, "density_of_states": {"bin_width_cm-1": 100, "percent_of_modes": [11, 24, 17, 1, 13, 4, 11, 0, 0, 0, 10, 5, 5]}, "mean_frequency_cm-1": 448, "mean_frequency_by_element_cm-1": {"Gd": 139, "S": 700, "O": 511, "F": 252}, "debye_temperature_of_the_mean_frequency_K": 860, "widest_gap_cm-1": 338, "branch_groups": [{"branches": 44, "range_cm-1": [0, 306], "kinetic_energy_percent": {"O": 46, "Gd": 27, "F": 19}}, {"branches": 8, "range_cm-1": [373, 462], "kinetic_energy_percent": {"O": 53, "F": 44}}, {"branches": 4, "range_cm-1": [479, 501], "kinetic_energy_percent": {"O": 94}}, {"branches": 8, "range_cm-1": [588, 624], "kinetic_energy_percent": {"O": 74, "S": 25}}, {"branches": 4, "range_cm-1": [645, 662], "kinetic_energy_percent": {"O": 74, "S": 25}}, {"branches": 8, "range_cm-1": [1000, 1115], "kinetic_energy_percent": {"O": 76, "S": 24}}, {"branches": 8, "range_cm-1": [1141, 1275], "kinetic_energy_percent": {"O": 59, "S": 41}}], "zero_point_energy_meV_per_atom": 83.4, "vibrational_free_energy_meV_per_atom": {"50 K": 83, "100 K": 81, "200 K": 70, "298 K": 53, "600 K": -34, "1000 K": -201}, "vibrational_entropy_J_per_K_mol_atoms": {"50 K": 1.8, "100 K": 6.1, "200 K": 14.1, "298 K": 20.3, "600 K": 34.1, "1000 K": 45.8}, "isochoric_heat_capacity_J_per_K_mol_atoms": {"50 K": 3.9, "100 K": 8.8, "200 K": 14.1, "298 K": 17.3, "600 K": 21.8, "1000 K": 23.6}, "isochoric_specific_heat_at_298_K_J_per_g_K": 0.443, "mean_on_site_force_constant_N_per_m": {"Gd": 231, "S": 1260, "O": 372, "F": 92}, "rms_displacement_along_one_axis_at_298_K_Å": {"Gd": 0.073, "S": 0.079, "O": 0.116, "F": 0.136}, "rms_displacement_along_one_axis_at_0_K_Å": {"Gd": 0.031, "S": 0.041, "O": 0.064, "F": 0.071}, "rms_displacement_by_axis_at_298_K_Å": {"Gd": {"a": 0.07, "b": 0.078, "c": 0.072}, "S": {"a": 0.08, "b": 0.088, "c": 0.067}, "O": {"a": 0.114, "b": 0.134, "c": 0.096}, "F": {"a": 0.08, "b": 0.196, "c": 0.103}}}, "ground_state": {"method": "r²SCAN", "program": "dft", "energy_above_hull_meV_per_atom": 0, "magnetic_order": "antiferromagnetic", "kind_of_order_is_decided_in_this_method": false}, "notes_on_the_results": {"notes": ["The zone's boundary is listed only where a wave doubles the cell. The softest mode there has 55% of its kinetic energy on Gd, 30% on O and 13% on S, and moves the atoms mostly along b. O moves furthest.", "The forces are those of its calculated antiferromagnetic order at 0 K.", "The remaining notes are on the crystal's structure and ground state.", "The magnetic order is undecided, since the lowest states are too close to rank with confidence.", "The gap depends on the order: in r²SCAN and on the same k-points, another state, with a net moment of 3.5 μB per formula unit, has a gap that is 0.07 eV narrower."]}, "run_times": {"this_property": ["r²SCAN single point (28 atoms, 32 k-points, spin-polarised): 70 s on 4 vCPUs (AMD EPYC).", "r²SCAN single point, 109 runs (spin-polarised): from 19 s (28 atoms, 32 k-points) to 86 s (56 atoms, 16 k-points) on 16 vCPUs, summing to 74 min.", "PBEsol single point (28 atoms, 36 k-points, spin-polarised): 36 s on 4 vCPUs (AMD EPYC).", "PBEsol single point (28 atoms, 96 k-points, spin-polarised): 22 s on 16 vCPUs (AMD EPYC).", "PBEsol relaxation (28 atoms, 36 k-points, spin-polarised, 6 steps): 22 s on 16 vCPUs (AMD EPYC).", "PBEsol single point with band energies, 2 runs (28 atoms, 96 k-points, spin-polarised): 31 s (bands at 14 k-points) and 56 s (bands at 66 k-points) on 16 vCPUs (AMD EPYC).", "PBEsol DFPT permittivity and Born charges with their ground state (28 atoms, 36 k-points, further k-points of its own for the field's response, spin-polarised): 71 s on 16 vCPUs (AMD EPYC).", "phonopy, phonon spectrum and thermal properties from given force constants (28 atoms): 5 s on 4 vCPUs (AMD EPYC).", "phonopy, phonon density of states from given force constants (28 atoms): 3 s on 4 vCPUs (AMD EPYC).", "phonopy, phonon dispersion from given force constants (28 atoms): 2 s on 4 vCPUs (AMD EPYC).", "Together these used 21 vCPU-hours."]}}